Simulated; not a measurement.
{"formula": "CdS", "space_group": "F-43m", "property": "self-trapping of a carrier as a small polaron", "of": {"carrier": "hole"}, "method": {"name": "r²SCAN supercell at one k-point, searched from several distortions in PBEsol, with the carrier's self-interaction avoided by taking its energy from an orbital of the distorted, neutral cell and its forces from a run with a twentieth of it, and corrected for the cell's size", "program": "VASP 6.6.1, with our DFT code for the permittivities, and pydefect 0.10.1 for the correction", "known_error": "In 34 cases in oxides and halides, of which only three were free holes, it agreed with measurement on whether a carrier traps itself."}, "notes": ["A starting distortion around a single atom was calculated for S and Cd. The valence-band top is mixed with Cd's 4d levels, which r²SCAN puts too high. That favours a free hole, so a hole that would trap itself may have been missed.", "The remaining notes are on the crystal's structure and ground state.", "The gap in r²SCAN is typically 20 to 30% too narrow, by our tests."], "caution": "Some of these results are doubtful; see the notes after them.", "structure": {"cell": {"a": 5.878}, "sites": [["Cd", "4a", 0, 0, 0], ["S", "4c", 0.25, 0.25, 0.25]], "relaxed_in": "r²SCAN", "starting_structure": "a measured one from the Crystallography Open Database"}, "values": {"trapping_energy_eV": 0.0}, "ground_state": {"method": "r²SCAN", "program": "our DFT code", "energy_above_hull_meV_per_atom": 0, "magnetic_order": "none"}, "notes_on_the_results": {"notes": ["The supercell has 54 atoms, and its images lie 12.5 Å apart. In that cell, at one mean-value k-point, away from Γ, VASP relaxed two starting distortions with PBEsol, in which none bound the hole, and then the likeliest of them with r²SCAN. In r²SCAN, at that k-point, the undistorted cell's highest filled orbital is 78% on S and 22% on Cd, counting only what lies within spheres about the atoms.", "No self-trapped hole was found. Held on a single S (one with 4 Cd neighbours), it costs 0.33 eV more than a free hole at the valence-band top, and is on the verge of spreading out. So the trapping energy is given as 0. A large polaron, wider than the cell, isn't ruled out.", "Another form of this crystal is 3 meV per atom lower, so this one may be unstable to a distortion that this supercell can't hold."]}, "run_times": {"this_property": ["Our DFT code, r²SCAN single point (2 atoms, 6×6×6 k-mesh): 3 s on 4 vCPUs (AMD EPYC).", "Our DFT code, r²SCAN DFPT Γ-point phonons, permittivity and Born charges with their ground state (2 atoms, 7×7×7 k-mesh, 9×9×9 k-mesh for the density and further k-points of its own for the field's response): 11 s on 4 vCPUs (AMD EPYC).", "pydefect, finite-size charge corrections: 3 s on 4 vCPUs (AMD EPYC)."]}}